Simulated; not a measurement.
{"formula": "Cu2HgGeSeS3", "space_group": "Cm", "property": "surface energy and band edges", "of": {"face": "(2 0 -1)", "terminations": ["S, with 2 Cu at 0.15 Å beneath it as cut", "HgGeS2, with Se at 1.79 Å beneath it as cut"]}, "method": {"name": "r²SCAN on a slab", "program": "dft"}, "notes": ["The cut breaks 4.8 Cu–S (2.29 Å), 2.4 Ge–S (2.26 Å) and 2.4 Hg–Se (2.64 Å) bonds per nm², for the two new faces together.", "The slab's two sides differ, so its energy and stress are their means, and any pair of numbers is in the order of the terminations.", "The slab is bare and stoichiometric. A learned potential (PET-OMat) chose its cut.", "The values leave out spin–orbit coupling.", "The remaining notes are on the crystal's structure and ground state.", "r²SCAN puts Cu's and Ag's filled d levels too high, so such a compound's gap is typically 0.6 to 1.1 eV too narrow, and can close."], "caution": "Some of these results are doubtful; see the notes after them.", "values": {"mean_surface_energy_J_per_m2": null, "ionisation_energy_eV": null, "electron_affinity_eV": null}, "structure": {"cell": {"a": 7.894, "b": 7.877, "c": 6.596, "beta": 126.21}, "sites": [["Cu", "4b", 0, 0.2351, 0], ["Hg", "2a", 0.4911, 0, 0.4839], ["Ge", "2a", 0.9815, 0, 0.4806], ["Se", "2a", 0.3548, 0, 0.7649], ["S", "2a", 0.8938, 0, 0.7505], ["S", "4b", 0.3546, 0.2751, 0.2156]], "relaxed_in": "r²SCAN", "starting_structure": "a calculated one from the Open Quantum Materials Database", "slab": {"atoms": 40, "thickness_A": 19.7, "surface_cell": {"a": 6.62, "b": 6.62, "gamma": 107.0}}}, "ground_state": {"method": "r²SCAN", "program": "dft", "energy_above_hull_meV_per_atom": 24, "magnetic_order": "none"}, "notes_on_the_results": {"notes": ["As cut, the slab seems to have an electric field inside, from a polar cut or from charge that passes between its sides, and it wasn't relaxed. Another termination of this face needn't have one. Such a field tilts a slab's levels, and makes its energy depend on its thickness. So its figures are unreliable, and none is given as a value."], "on_the_method": {"known_error": "None applies, since it gives no value."}}, "run_times": {"this_property": ["The learned potential PET-OMat, first guess at the structure, which DFT may not use (8 atoms): 7 s on 4 vCPUs (Intel Xeon).", "The learned potential PET-OMat, screening and relaxations of candidate slabs, 4 runs (at most 128 atoms): from 38 s (1 face) to 4.0 min (13 faces) on 16 vCPUs, summing to 7.6 min.", "r²SCAN single point, 26 runs: from 23 s (16 atoms, 105 k-points) to 8.6 min (80 atoms, 54 k-points, cell with vacuum) on 16 vCPUs (AMD EPYC), summing to 54 min.", "r²SCAN single point, 4 runs (8 atoms): from 31 s (225 k-points) to 43 s (210 k-points) on 4 vCPUs (AMD EPYC), summing to 2.6 min.", "r²SCAN relaxation in a fixed cell, 4 runs (12 k-points, cell with vacuum): from 92 s (48 atoms, 5 steps) to 4.6 min (80 atoms, 6 steps) on 16 vCPUs (AMD EPYC), summing to 12 min.", "r²SCAN single point with band energies, 2 runs (80 atoms, 15 k-points, bands at 17 k-points, cell with vacuum): 4.5 to 4.8 min each on 16 vCPUs (AMD EPYC).", "r²SCAN single point with band energies, 2 runs (8 atoms, bands at 1 k-point): 20 s (100 k-points) and 21 s (128 k-points) on 4 vCPUs (AMD EPYC).", "HSE06 single point with band energies, 2 runs (8 atoms, 100 k-points): 59 s (bands at 3 k-points) and 66 s (bands at 5 k-points) on 16 vCPUs (AMD EPYC).", "HSE06 single point, 3 runs: from 47 s (8 atoms, 100 k-points) to 84 min (48 atoms, 6 k-points, cell with vacuum) on 16 vCPUs (AMD EPYC), summing to 2.7 h.", "Together these used 66 vCPU-hours.", "These runs were for 7 cuts of its faces together."]}}